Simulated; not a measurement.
{"formula": "MgCu2", "space_group": "Fd-3m", "property": "optical response and colour of a metal", "method": {"name": "r²SCAN", "program": "dft", "known_error": "In our tests on 21 metals, its reflectance near 633 nm missed the measured one by 4 percentage points in the median, but by 19 to 28 in copper, TiN and AuAl₂, and in an earlier test by 38 in VN."}, "notes": ["The spectrum is that of independent particles, without local fields or spin–orbit coupling. The free electrons' damping isn't calculated, but taken as 0.1 eV. The transitions between bands are smeared by 0.1 eV, and their lifetimes, which would smooth peaks and dips, are left out.", "A reflectance is a flat surface's at normal incidence, and the colour is that of its mirror reflection in daylight. They and ε are means over polarisations. The film is free-standing and has that mean ε, and the sunlight is AM1.5G. The sphere is far smaller than the wavelength, and a value for a range is a mean over photon energy.", "r²SCAN puts the filled d bands of Cu too high, so any transitions from them begin too low, in a true metal by some tenths of an eV.", "The lowest plasmon is taken as the first energy at which ε₁ rises through zero with an ε₂ under 2, or under 5 if that zero is sharp. The strongest peak of energy loss can lie far higher. Over 8 eV ε₁ often grazes zero, so the plasmon can be many eV wide, and another zero could have counted. Its energy hasn't been tested against measurement."], "values": {"unscreened_plasma_energy_of_free_electrons_eV": 7.7, "lowest_plasmon_eV": 11.1, "interband_onset_eV": null, "reflectance_percent": {"450 nm": 64, "550 nm": 78, "633 nm": 77, "650 nm": 76}, "permittivity_at_633_nm": {"ε1": -16, "ε2": 11}, "interband_ε2": {"0.5 eV": 120, "0.75 eV": 22, "1 eV": 11, "1.25 eV": 5.3, "1.5 eV": 3.0, "2 eV": 9.5, "3 eV": 6.0, "5 eV": 4.5}, "plasmonic_quality_−ε1/ε2_at_633_nm": 1.5, "colour_CIELAB": {"L*": 90, "a*": -2, "b*": 10, "C*": 10}, "sunlight_absorbed_by_an_opaque_piece_percent": 18, "daylight_through_a_10_nm_film_percent": 38, "absorption_of_a_small_sphere_in_water_um2_per_um3": {"400 to 700 nm": 24, "700 to 1350 nm": 1.8}, "mean_interband_ε2_from_800_to_2500_nm": 21}, "structure": {"origin_choice": 2, "cell": {"a": 6.957}, "sites": [["Mg", "8a", 0.125, 0.125, 0.125], ["Cu", "16d", 0.5, 0.5, 0.5]], "relaxed_in": "r²SCAN", "starting_structure": "a measured one from the Crystallography Open Database"}, "ground_state": {"method": "r²SCAN", "program": "dft", "energy_above_hull_meV_per_atom": 0, "magnetic_order": "none"}, "notes_on_the_results": {"notes": ["With the transitions between bands, the lowest plasmon lies at 11.10 eV, where the mean ε₁ rises through zero and ε₂, with the free electrons' part, is 1.2.", "Up to 8 eV, the mean ε₂ of the transitions between bands has local peaks of 10 at 1.9 eV and 6.2 at 4.5 eV. It is already over 1 at 0.3 eV, the lowest energy that is looked at, so no onset is given. A clear window, in which it stays under 1 just above the plasmon, is looked for only where the plasmon lies under 5 eV.", "The absorption of a small sphere of it in water has no strong, clear peak between 0.5 and 5 eV, but rises to 118 μm² per μm³ by 5 eV. The sphere's plasmon needs ε₁ near −3.5 and a small ε₂."]}, "run_times": {"this_property": ["r²SCAN single point with independent-particle optics (6 atoms, 9×9×9 k-mesh, 27 empty bands): 2.1 min on 4 vCPUs (AMD EPYC)."]}}